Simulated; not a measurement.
{"formula": "BaPbMnSe3", "space_group": "Cmcm", "property": "magnetic ground state among collinear orders", "method": {"name": "r²SCAN+rVV10", "program": "dft", "known_error": "On insulators without a U in our tests, it told rightly whether a magnet has a net moment or is an antiferromagnet in 124 of 135, missed measured ordered moments by 0.4 μB on average, and gave an order to 9 of 22 that really have none. Its competing phases and elements may have used any of our builds. Put on one zero, their energies agreed within 0.13 meV per atom in nine of ten, but about one magnetic run in fifty ended in another state."}, "notes": ["The moments are spins alone, and a site's is that within a sphere whose radius is about 0.4 of its atom's shortest bond.", "A label such as Se2 counts that element's sites, in the structure's order.", "The values with spin–orbit coupling rest on a further run, with no atom moved and the spins started along c. All the others leave it out.", "Without spin–orbit coupling, the gap in r²SCAN+rVV10 of a compound of Pb, Bi or Po can be far wider than the real one, as it is in PbTe and Bi₂Te₃.", "With spin–orbit coupling a gap in r²SCAN+rVV10 is usually too narrow, so it needn't be nearer the real one than the gap without."], "caution": "Some of these results are doubtful; see the notes after them.", "structure": {"cell": {"a": 4.316, "b": 14.176, "c": 11.43}, "sites": [["Ba", "4c", 0, 0.2528, 0.25], ["Pb", "4a", 0, 0, 0], ["Mn", "4c", 0, 0.5337, 0.25], ["Se", "4c", 0, 0.9307, 0.25], ["Se", "8f", 0, 0.358, 0.5761]], "relaxed_in": "r²SCAN+rVV10", "starting_structure": "a calculated one from the Open Quantum Materials Database"}, "values": {"magnetic_order": "antiferromagnetic", "kind_of_order_is_decided_in_this_method": true, "net_moment_μB_per_formula_unit": 0.0, "site_moments_μB": {"Mn": [4.2, -4.2], "Se2": [0.04, -0.04]}, "with_spin_orbit": {"sizes_of_spin_moments_μB": {"Mn": 4.2}}, "without_it_on_the_same_k_points": {"sizes_of_spin_moments_μB": {"Mn": 4.2}}, "list_of_orders": [{"order": "the ground state's order (spins opposed in all of the Mn–Mn pairs at 4.33 Å, none at 5.79 Å and half at 7.42 Å)", "energy_meV_per_magnetic_atom": -38}, {"order": "spins opposed in all of the Mn–Mn pairs at 4.33 Å, half at 5.79 Å and half at 7.42 Å", "energy_meV_per_magnetic_atom": -37}, {"order": "spins opposed in all of the Mn–Mn pairs at 4.33 Å, all at 5.79 Å and half at 7.42 Å", "energy_meV_per_magnetic_atom": -36}, {"order": "spins opposed in none of the Mn–Mn pairs at 4.33 Å, all at 5.79 Å and all at 7.42 Å", "energy_meV_per_magnetic_atom": -10.3}, {"order": "parallel spins", "energy_meV_per_magnetic_atom": 0}]}, "ground_state": {"method": "r²SCAN+rVV10", "program": "dft", "energy_above_hull_meV_per_atom": 54}, "notes_on_the_results": {"notes": ["By their coarse meshes of k-points, the list's energies can be several meV off.", "Spins are opposed in all of the Mn–Mn pairs at 4.32 Å and in none at 5.79 Å. The spins form alternating (110) layers, 4.1 Å apart.", "This is the lowest state found from nine collinear starts. The list's distances and energies, per Mn, are from rougher runs with fewer k-points, on the structure relaxed from parallel spins. With the two compared states relaxed and with the full k-points, this state lies 40 meV per Mn below parallel spins. The list leaves out further states, from −9.3 up.", "The ground state's band edges weren't searched for again with spin–orbit coupling, so its gap with that may be too wide."]}}